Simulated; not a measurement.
{"material": "amorphous Si₄₀Se₅₂Te₈", "nominal_atomic_percent": {"Se": 52.0, "Si": 40.0, "Te": 8.0}, "how_its_cells_were_made": "A learned potential (a NEP) cooled 6 melts of about 100 atoms (starting temperature 1200 K) at 0.7 K/ps, under 0.3 GPa, and another, PET-MAD, annealed them. VASP, in r²SCAN+rVV10 without spin, then relaxed each glass's atoms and volume at 0 K. The melts were cooled under a load, which was chosen to bring six trial glasses near their measured densities. So fast a quench leaves more disorder than a real glass has, and the composition may really crystallise or unmix.", "cells": 6, "density": {"method": "The volume that VASP's r²SCAN+rVV10 gave after the learned potential's quench.", "known_error": "It was about 4% under the measured density in 32 chalcogenide glasses and films.", "g_per_cm3": 3.33}, "thermal_conductivity": {"method": "Calculated by the harmonic theory of Allen and Feldman, in r²SCAN+rVV10 without spin, by our plane-wave PAW DFT code. That relaxed each cell's atoms again at its volume, to 0.003 eV/Å, and found its force constants by perturbation theory, at 300 eV and Γ. They were interpolated to 4×4×4 wavevectors, with the long-ranged forces of the Born charges. A mode's diffusivity sums its couplings to the others by the heat flux, and we gave that sum's delta function a Gaussian's standard deviation of 0.52 to 0.53 meV, which is four spacings of the lower half of the modes. The modes have Bose–Einstein statistics, and the structure is frozen at every temperature. Anharmonicity, the long free paths of sound waves, any electrons' heat and a film's interfaces are left out.", "known_error": "It usually reads low, and it failed its check on changes. For about 35 chalcogenide glasses and films at room temperature, it gave a median of about 0.75 of the measured value, and 0.6 to 1.15 for eight in ten. Most bulk selenides read about 0.7, as did Ge₂Sb₂Te₅, the best-measured film, while one laboratory's films and two Te-rich glasses mostly read high. It followed the changes among bulk Ge–Ga–Se glasses, but among like tellurides it did worse than assuming none. Other temperatures are unchecked, and many such glasses soften or crystallise below 600 K.", "numerical_tests": "In tests on about ten chalcogenide cells, another k-point moved the value at 300 K by up to 4%, and the recommended 500 eV by about 1% at most. Leaving out the Born charges' forces lowered it by 2 to 6%. VASP's force constants, with our own sum, gave 7% more in one cell. Twice the atoms moved GeSe₂'s by −1 ± 3%.", "at_300_k_w_per_m_k": 0.167, "its_standard_error_over_the_cells": 0.004, "by_cell_at_300_k_w_per_m_k": {"1": 0.177, "2": 0.18, "3": 0.158, "4": 0.168, "5": 0.166, "6": 0.154}, "thermal_diffusivity_at_300_k_mm2_per_s": 0.142, "by_temperature_w_per_m_k": {"100 K": 0.132, "150 K": 0.148, "200 K": 0.157, "250 K": 0.163, "300 K": 0.167, "400 K": 0.172, "500 K": 0.174, "600 K": 0.175}}, "minimum_thermal_conductivity": {"method": "Cahill and Pohl's formula, for comparison, with the speeds of sound from Voigt's averages of VASP's r²SCAN+rVV10 elastic constants. For those a learned potential proposed how the ions follow a strain.", "known_error": "It reads high. For about 35 chalcogenides, the value at 300 K was a median 1.3 times the measured one, and 1.1 to 2.1 for eight in ten. Such cells' Young's moduli average about 14% under the measured ones, so the speeds are probably a little low.", "longitudinal_and_transverse_speeds_km_per_s": [2.55, 1.41], "at_300_k_w_per_m_k": 0.3, "at_high_temperature_w_per_m_k": 0.3}, "thermodynamics": {"method": "Our harmonic sums over the same r²SCAN+rVV10 modes of our DFT code, at constant volume.", "known_error": "They weren't checked against measurements. They leave out anharmonicity, expansion, the glass transition and the configurational entropy.", "heat_capacity_j_per_g_k": {"100 K": 0.218, "150 K": 0.275, "200 K": 0.312, "250 K": 0.337, "300 K": 0.353, "400 K": 0.371, "500 K": 0.38, "600 K": 0.386}, "vibrational_entropy_at_300_k_j_per_k_and_mole_of_atoms": 33.7, "zero_point_energy_mev_per_atom": 40.6}, "vibrations": {"method": "Our sums over the same harmonic r²SCAN+rVV10 modes and Allen–Feldman diffusivities of our DFT code, with the cells pooled. A participation ratio is 1 where all atoms share a mode's energy equally.", "known_error": "They weren't checked against measurements. In four cells of various glasses, VASP's wavenumbers agreed within about 5 cm⁻¹ (root mean square). So small a cell describes the lowest band poorly, and overstates a localised mode's participation ratio.", "columns": ["per cent of the modes", "their mean diffusivity in mm²/s", "per cent of the conductivity at 300 K", "their mean participation ratio at Γ", "per cent of the infrared intensity at Γ, by the Born charges of every cell"], "by_wavenumber_per_cm": {"0 to 50": [11.7, 0.357, 33.1, 0.31, 0.3], "50 to 100": [19.5, 0.198, 30.3, 0.35, 0.9], "100 to 150": [17.0, 0.127, 16.7, 0.36, 1.5], "150 to 200": [8.1, 0.059, 3.6, 0.22, 1.8], "200 to 250": [6.4, 0.034, 1.6, 0.12, 3.2], "250 to 300": [3.2, 0.019, 0.4, 0.1, 6.6], "300 to 350": [5.1, 0.026, 0.9, 0.1, 16.9], "350 to 400": [8.8, 0.111, 5.9, 0.16, 42.7], "400 to 450": [9.6, 0.093, 5.0, 0.17, 16.7], "450 to 500": [8.8, 0.052, 2.4, 0.13, 8.2], "500 to 550": [2.1, 0.007, 0.1, 0.05, 1.2]}}, "dielectric_response": {"method": "Perturbation theory in r²SCAN+rVV10 by our DFT code, on one shifted k-point, with the ions' part from the harmonic modes at Γ. One soft mode can dominate that part in a cell, so these are medians over every cell.", "known_error": "These weren't checked against measurements, and defect levels in a quenched cell's gap can inflate them. In 99 chalcogenide cells the electronic constant was a median 6% above that of a method in VASP, and the static one 9%. In cell 5, the program warned that the k-points may be too few for this response.", "electronic_dielectric_constant": 5.34, "static_dielectric_constant": 7.18, "mean_born_charges_e": {"Se": -1.23, "Si": 1.76, "Te": -0.81}}, "run_times": ["r²SCAN+rVV10 relaxation, perturbation theory with a field and Allen–Feldman sums in our DFT code, 6 runs (100 atoms): 757 to 950 s each on 16 vCPUs (AMD EPYC)."]}